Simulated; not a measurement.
{"subject": "Segregation of Zr in place of Ni to the Σ5 (210)[001] symmetric tilt boundary of NiAl (CsCl type)", "series": ["Guests in place of Ni at the Σ5 (210)[001] symmetric tilt boundary of NiAl (CsCl type), in which the guest changes", "Zr in place of Ni at the grain boundaries of NiAl (CsCl type), in which the boundary changes"], "method": "Plane-wave PAW r²SCAN, at a cutoff of 480 eV, with no spin–orbit coupling, zero-point energy or entropy. The periodic cell has 176 sites and one guest for every 0.73 nm² of the boundary, 8.6 Å from its images. Its size is fixed, and its second boundary, whose atoms are held, is 14.4 Å away. The learned potential PET-MAD proposed forms at the boundary from 39 starts. r²SCAN relaxed 6 of those forms, mostly the likeliest to be lowest. The perfect crystal, in a cell of 128 sites, was searched likewise. Throughout, the perfect crystal included, the guest replaces one Ni atom. It may prefer another sort of site, which isn't compared here. A guest beside a vacancy wasn't tried, and a large one may lie lower there. Relaxations ran to 0.015 eV/Å, looser than the program's default, on 5 k-points with a Gaussian smearing of 0.25 eV. Each energy is a single point on 27 k-points, at a smearing of 0.15 eV, with a search for lower electronic states, extrapolated to no smearing. In those the program solves a few k-points and interpolates to the rest, which isn't its default, and the search's trials take a coarser mesh. The other cells' meshes are about as dense. The other methods are such single points on r²SCAN's lowest structures, scaled to their own volume of NiAl: PBEsol (360 eV, lengths × 0.9993) and RPBE (360 eV, lengths × 1.0186). Neighbours are an element's atoms up to 1.25 times as far as its nearest. A Bader charge is left out where the program warned that the basins are ill-defined. A segregation energy is a form's energy less that of the guest's lowest form in the perfect crystal, so a negative one means that the boundary binds it. Whether the guest would dissolve or precipitate isn't tested.", "known_errors": "In our tests on 6 cases in conducting compounds, twice the area moved the lowest segregation energy by 0.03 eV on average (3% of the mean size, and at most 0.05 eV), and the change in the work of separation by 0.02 eV on average (2% of the mean size, and at most 0.03 eV). Harder searches on other potentials found a form over 0.05 eV lower, in the bulk or at the boundary, in 1 of 20 random cases, and on the faces in 1 of 20. The wider cells were of NiAl, RuAl and TiN, the searches were in those, ZrN and TaN, and neither had a silicide or an antisite.", "lab_check": "Too few measurements could be compared to pass or fail our segregation energies in conducting compounds. Against the only one, a loosely measured free energy in NiAl, r²SCAN bound the guest too strongly, by 438% of the measured size.", "clean_boundary": {"method": "r²SCAN", "crystal": "CsCl type", "sigma": 5, "disorientation_deg": 36.87, "energy_J_m2": 1.189, "excess_volume_A": 0.34, "work_of_separation_J_m2": 3.28, "roomiest_hole_radius_A": 1.98, "roomiest_hole_radius_in_the_bulk_A": 1.6, "repeat_in_coincidence_cells": 1, "found_by": "A search of 932 trials on interatomic potentials, ranked by the learned PET-MAD, varied the grains' slide, the boundary's number of atoms and its repeat, at the crystal's composition. r²SCAN relaxed the lowest candidates, and this is the lowest of those that ended soundly, or the simplest that ties with it."}, "doubts": ["Some of these results are doubtful; see the notes after them."], "in_the_perfect_crystal": [{"form": "in place of Ni", "r²SCAN": {"site_without_the_guest": {"neighbours": "8 Al at a mean 2.48 Å and 6 Ni at a mean 2.86 Å", "Voronoi_volume_A3": 11.7}, "guest_to_neighbours_A": {"Al": [2.68, 2.68, 2.69, 2.69, 2.69, 2.69, 2.69, 2.69], "Ni": [2.83, 2.83, 2.83, 2.83, 2.84, 2.84]}, "guest_Voronoi_volume_A3": 13.8, "largest_move_of_the_host_A": 0.21, "guest_Bader_charge_e": 0.88}}], "at_the_boundary": [{"form": "in place of Ni, 0.5 Å from the plane", "such_places_per_nm2": 5.45, "note": "The guest has moved to a site of the host's other element, or that element has taken its own, so this is more than one defect.", "r²SCAN": {"site_without_the_guest": {"neighbours": "6 Al at a mean 2.48 Å and 6 Ni at a mean 2.72 Å", "Voronoi_volume_A3": 12.1}, "guest_off_that_site_A": 2.46, "guest_to_neighbours_A": {"Ni": [2.57, 2.6, 2.65, 2.73, 2.74, 3.19], "Al": [2.81, 2.9, 2.91, 2.92, 2.93, 2.98, 2.99, 3.12, 3.15]}, "guest_Voronoi_volume_A3": 15.2, "largest_move_of_the_host_A": 2.77, "segregation_energy_eV": -2.91}}, {"form": "in place of Ni, 0.3 Å from the plane", "such_places_per_nm2": 5.45, "r²SCAN": {"site_without_the_guest": {"neighbours": "6 Al at a mean 2.48 Å and 6 Ni at a mean 2.72 Å", "Voronoi_volume_A3": 12.1}, "guest_to_neighbours_A": {"Ni": [2.47, 2.47, 2.66, 2.75, 2.76, 2.95], "Al": [2.67, 2.67, 2.68, 2.86, 2.86, 2.91]}, "guest_Voronoi_volume_A3": 14.5, "largest_move_of_the_host_A": 0.39, "segregation_energy_eV": -1.64}}, {"form": "in place of Ni, 2.7 Å from the plane", "such_places_per_nm2": 5.45, "r²SCAN": {"site_without_the_guest": {"neighbours": "8 Al at a mean 2.51 Å and 6 Ni at a mean 2.82 Å", "Voronoi_volume_A3": 11.9}, "guest_off_that_site_A": 0.31, "guest_to_neighbours_A": {"Ni": [2.5, 2.64, 2.78, 2.81, 2.95], "Al": [2.76, 2.77, 2.8, 2.8, 2.84, 2.84, 2.84, 2.85]}, "guest_Voronoi_volume_A3": 14.7, "largest_move_of_the_host_A": 0.63, "guest_Bader_charge_e": 1.24, "segregation_energy_eV": -1.36}}, {"form": "in place of Ni, 1.0 Å from the plane (the tightest site)", "such_places_per_nm2": 5.45, "r²SCAN": {"site_without_the_guest": {"neighbours": "6 Al at a mean 2.41 Å and 6 Ni at a mean 2.69 Å", "Voronoi_volume_A3": 11.3}, "guest_off_that_site_A": 0.62, "guest_to_neighbours_A": {"Ni": [2.42, 2.42, 2.95, 2.95, 2.96], "Al": [2.66, 2.66, 2.76, 2.76, 2.87, 2.87, 3.04, 3.08]}, "guest_Voronoi_volume_A3": 14.6, "largest_move_of_the_host_A": 0.44, "guest_Bader_charge_e": 1.12, "segregation_energy_eV": -1.35}}, {"form": "in place of Ni, 1.6 Å from the plane", "such_places_per_nm2": 5.45, "r²SCAN": {"site_without_the_guest": {"neighbours": "7 Al at a mean 2.44 Å and 5 Ni at a mean 2.84 Å", "Voronoi_volume_A3": 12.1}, "guest_off_that_site_A": 0.57, "guest_to_neighbours_A": {"Al": [2.55, 2.69, 2.69, 2.84, 2.84, 2.87, 2.87], "Ni": [2.6, 2.85, 2.85, 3.09, 3.13]}, "guest_Voronoi_volume_A3": 15.7, "largest_move_of_the_host_A": 0.72, "segregation_energy_eV": -1.11}}, {"form": "in place of Ni, 2.6 Å from the plane (the roomiest site)", "such_places_per_nm2": 5.45, "r²SCAN": {"site_without_the_guest": {"neighbours": "8 Al at a mean 2.50 Å and 5 Ni at a mean 2.84 Å", "Voronoi_volume_A3": 12.1}, "guest_to_neighbours_A": {"Ni": [2.62, 2.78, 2.85, 2.87, 3.22], "Al": [2.74, 2.74, 2.78, 2.78, 2.79, 2.79, 2.82, 2.82, 3.42]}, "guest_Voronoi_volume_A3": 15.2, "largest_move_of_the_host_A": 0.48, "segregation_energy_eV": -0.94}}], "lowest_form": {"segregation_energy_eV": {"r²SCAN": -1.64, "PBEsol": -1.49, "RPBE": -1.35}, "agreement": "The methods agree on the sign. In r²SCAN, PBEsol and RPBE the boundary binds the guest. They span 0.29 eV, or 18% of the largest."}, "cohesion": {"method": "The cell is parted at the weakest cut that was found for the clean boundary (others may be as weak) by 13 Å of vacuum, with a dipole correction, and relaxed. The change in the work of separation is the guest's energy on the faces less that in its lowest form at the boundary (Rice and Wang's measure), so a positive one strengthens it and a negative one embrittles it. This is ideal brittle parting, with no plasticity, and it matters only as far as the guest gathers there. r²SCAN relaxed 2 of the potential's forms on the faces.", "lab_check": "Too few measurements could be compared to pass or fail our changes to cohesion in conducting compounds. r²SCAN had the right sign for 0 of 2 guests that mechanical tests find to strengthen NiAl's boundaries, or for 2 of 2 with the guest left where the cut finds it. No other compound was checked.", "doubts": ["Some of these results are doubtful; see the notes after them."], "with_the_guest_in_its_lowest_form_on_or_just_under_either_face": {"form": "in place of Ni, 0.5 Å beyond the outermost plane of a face that ends in Al and Ni", "r²SCAN": {"site_without_the_guest": {"neighbours": "4 Al at a mean 2.39 Å and 4 Ni at a mean 2.82 Å"}, "guest_off_that_site_A": 0.74, "guest_to_neighbours_A": {"Ni": [2.62, 2.85, 2.86], "Al": [2.77, 2.77, 2.97, 2.97]}, "largest_move_of_the_host_A": 0.11, "guest_Bader_charge_e": 1.19, "change_in_work_function_eV": -0.64, "segregation_energy_eV": -3.4}, "change_in_work_of_separation_eV_per_guest": {"r²SCAN": -1.77, "PBEsol": -1.62, "RPBE": -1.27}, "at_this_coverage": {"r²SCAN": {"J_m2": -0.39, "percent_of_the_clean_work": -11.8}}, "agreement": "The methods agree on the sign. In r²SCAN, PBEsol and RPBE it lowers the work of separation of the boundary. They span 0.50 eV, or 28% of the largest."}, "with_the_guest_left_where_that_cut_finds_it": "the same form", "notes_on_the_results": {"doubts": ["In r²SCAN, on the faces, the cell without the guest is magnetic, which may be an artefact."]}}, "structure": {"about": "The lowest form at the boundary, relaxed in r²SCAN, in Å, from the guest outwards. The boundary is normal to z.", "cell": [[5.728, 6.404, 0.0], [-5.728, 6.404, 0.0], [0.0, 0.0, 28.848]], "atoms": "Zr 0.00 0.00 0.00; Ni 1.41 0.30 2.01; Ni -1.42 0.30 2.01; Ni 0.00 2.31 -1.31; Al 1.54 0.39 -2.15; Al -1.55 0.39 -2.15; Al -0.01 2.39 1.22; Ni 2.73 -0.32 -0.10; Ni -2.74 -0.32 -0.10; Al 1.47 -2.40 -0.52; Al -1.47 -2.40 -0.52; Al -0.01 -1.75 2.33; Ni 0.00 -1.55 -2.51; Al 2.80 2.02 1.03; Al -2.81 2.02 1.03; Ni 2.79 2.26 -1.34; Ni -2.79 2.26 -1.35; Al -0.01 0.95 3.77; Al 2.81 -1.69 2.15; Al -2.83 -1.69 2.15; Ni 0.00 1.04 -3.89; Ni 2.86 -1.60 -2.47; Ni -2.86 -1.60 -2.47; Ni 0.00 -4.15 -1.35; Ni 1.48 2.87 3.02; Ni -1.49 2.87 3.02; Al 1.44 4.20 -0.50; Al -1.44 4.20 -0.50; Al -0.01 -4.41 1.05; Al 1.42 2.97 -3.22; Al -1.43 2.97 -3.22; Ni 1.44 -1.05 4.26; Ni -1.45 -1.05 4.26; Ni 4.21 0.26 1.89; Ni -4.22 0.26 1.89; Al 4.28 0.37 -1.87; Al -4.29 0.37 -1.88; Al 1.44 -0.90 -4.49; Al -1.45 -0.90 -4.49; Al 2.89 0.92 3.76; Al -2.90 0.92 3.75; Ni 1.44 -3.61 2.94; Ni -1.45 -3.61 2.94; Al 1.42 -3.46 -3.20; Al -1.43 -3.46 -3.20; Ni 2.92 1.08 -3.91; Ni -2.93 1.08 -3.91; Al -0.01 4.81 2.26; Ni 0.00 4.85 -2.47; Al 0.00 -2.95 4.89; Ni 0.00 -2.78 -5.10; Ni 1.43 1.59 5.60; Ni -1.44 1.59 5.60; Al -0.01 3.49 4.91; Ni 0.00 6.10 -0.04; Ni 4.26 -1.06 4.24; Ni -4.27 -1.06 4.24; Al 1.44 1.69 -5.78; Al -1.44 1.69 -5.78; Al 0.00 -0.37 6.20; Al 4.30 -0.89 -4.44; Al -4.30 -0.89 -4.44; Ni 0.00 3.60 -5.10; Al 2.83 -2.94 4.92; Al -2.84 -2.94 4.92; Ni 0.00 -0.23 -6.40; Ni 2.85 -2.79 -5.10; Ni -2.86 -2.79 -5.10; Ni 0.00 -5.38 -3.81; Al -0.01 -5.52 3.67; Al 2.86 -0.38 6.20; Al -2.87 -0.38 6.20; Ni 2.88 -0.23 -6.39; Ni -2.89 -0.23 -6.38; Ni 4.32 1.56 5.59; Ni -4.33 1.56 5.59; Ni 1.42 -2.28 6.82; Ni -1.42 -2.28 6.81; Al 1.43 -2.15 -7.02; Al -1.44 -2.15 -7.01; Al 1.41 -4.71 -5.78; Al -1.41 -4.71 -5.78; Al 0.00 2.19 7.49; Ni 0.00 2.32 -7.70; Ni 1.44 4.12 6.81; Ni -1.44 4.12 6.81; Ni 1.43 0.25 8.12; Ni -1.44 0.25 8.12; Al 2.87 2.18 7.49; Al -2.88 2.18 7.49; Al 1.43 4.24 -7.01; Al -1.43 4.24 -7.01; Al 1.44 0.43 -8.31; Al -1.44 0.43 -8.31; Ni 2.87 2.33 -7.71; Ni -2.87 2.33 -7.71; Al 0.00 -4.22 7.50; Al 0.00 6.01 6.18; Ni 0.00 -4.06 -7.70; Ni 0.00 6.16 -6.38; Al 0.00 -1.67 8.75; Ni 0.00 -1.50 -8.90; Ni 4.30 0.24 8.12; Ni -4.30 0.24 8.12; Al 2.86 -1.68 8.74; Al -2.86 -1.68 8.74; Al 4.30 0.43 -8.31; Al -4.30 0.43 -8.30; Ni -2.87 -1.51 -8.90; Ni 2.87 -1.51 -8.90; Ni 1.43 2.79 9.40; Ni -1.44 2.79 9.40; Al 0.00 4.72 8.74; Al 0.00 0.89 10.04; Al 1.43 3.01 -9.59; Al -1.43 3.01 -9.59; Ni 0.00 4.89 -8.91; Ni 1.43 -3.61 9.40; Ni -1.43 -3.61 9.40; Al 1.43 -3.39 -9.60; Al -1.43 -3.39 -9.60; Ni 0.00 1.13 -10.23; Al 2.86 0.88 10.04; Al -2.87 0.88 10.04; Ni 2.87 1.14 -10.24; Ni -2.87 1.14 -10.24; Ni 1.43 -1.03 10.67; Ni -1.43 -1.03 10.67; Al 1.43 -0.84 -10.77; Al -1.43 -0.84 -10.77; Al 0.00 -5.52 10.04; Ni 0.00 -5.26 -10.23; Ni 4.29 -1.03 10.67; Ni -4.30 -1.03 10.67; Al 4.30 -0.84 -10.77; Al -4.30 -0.84 -10.77; Al 0.00 -2.96 11.27; Al 0.00 3.44 11.26; Ni 0.00 -2.75 -11.52; Al 2.86 -2.96 11.27; Al -2.87 -2.96 11.26; Ni 0.00 3.65 -11.52; Ni 1.43 1.55 11.97; Ni -1.43 1.55 11.97; Ni 2.86 -2.75 -11.52; Ni -2.87 -2.75 -11.52; Al 1.43 1.76 -12.26; Al -1.43 1.76 -12.26; Ni 0.00 -0.18 -12.54; Al 0.00 -0.39 12.60; Ni 4.30 1.55 11.97; Ni -4.30 1.55 11.97; Ni 2.86 -0.18 -12.54; Ni -2.86 -0.18 -12.54; Al 2.86 -0.39 12.60; Al -2.87 -0.39 12.60; Al 1.43 -4.64 -12.26; Al -1.43 -4.64 -12.26; Ni 1.43 -2.32 13.09; Ni -1.43 -2.32 13.09; Al 1.43 -1.96 -13.40; Al -1.43 -1.96 -13.40; Ni -1.43 4.09 13.09; Ni 1.43 4.09 13.09; Al 0.00 6.01 12.59; Ni 0.00 6.22 -12.54; Al 0.00 2.27 13.95; Al 1.43 4.44 -13.40; Al -1.43 4.44 -13.40; Al 2.86 2.27 13.95; Al -2.86 2.27 13.95; Ni 1.43 0.36 14.36; Ni -1.43 0.36 14.36; Al 0.00 -4.13 13.95; Ni 4.29 0.36 14.36; Ni -4.30 0.36 14.36"}, "notes_on_the_results": {"doubts": ["A form at the boundary that relaxed about 1.3 eV lower isn't counted, since in it the guest or a host's atom moved to the other element's site."]}, "run_times": ["relaxations with the learned potential PET-MAD, which propose the guest's sites, 3 runs (128 to 176 atoms): 74 to 317 s each on 16 vCPUs (AMD EPYC).", "r²SCAN relaxation, 14 runs (128 to 176 atoms): 86 to 348 s each on 8 vCPUs (AMD EPYC).", "r²SCAN single point, with a search for lower electronic states, in the DFT code, 8 runs (128 to 176 atoms): 30 to 138 s each on one H200.", "r²SCAN single point, with a search for lower electronic states, in the DFT code, 2 runs (128 to 176 atoms): 256 to 771 s each on 16 vCPUs (AMD EPYC).", "PBEsol stresses of the perfect crystal, for its lattice, in the DFT code (2 atoms): 5 s on 16 vCPUs (AMD EPYC).", "PBEsol single point, with a search for lower electronic states, in the DFT code, 2 runs (128 atoms): 56 to 147 s each on 16 vCPUs (AMD EPYC).", "RPBE stresses of the perfect crystal, for its lattice, in the DFT code (2 atoms): 7 s on 16 vCPUs (AMD EPYC).", "RPBE single point, with a search for lower electronic states, in the DFT code, 2 runs (128 atoms): 88 to 103 s each on 16 vCPUs (AMD EPYC).", "r²SCAN single point, with a search for lower electronic states, in the DFT code (176 atoms): 51 s on one H100.", "PBEsol single point, with a search for lower electronic states, in the DFT code, 2 runs (176 atoms): 25 to 36 s each on one H100.", "PBEsol single point, with a search for lower electronic states, in the DFT code, 2 runs (176 atoms): 21 to 38 s each on one H200.", "RPBE single point, with a search for lower electronic states, in the DFT code, 4 runs (176 atoms): 21 to 36 s each on one H200.", "r²SCAN relaxation, 4 runs (176 atoms): 12 to 16 s each on one H100."]}